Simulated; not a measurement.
{"material": "MoIr on GaP(001)", "family": "metallic compounds on III–V and II–VI semiconductors", "design": {"semiconductor": "GaP", "face": "(001)", "contact": "MoIr"}, "name": "MoIr on GaP(001)", "semiconductor": "GaP", "semiconductor_face": "(001)", "contact": "MoIr", "contact_structure": "relaxed from COD 1523679", "contact_space_group": "Pmma", "spin": "none, so any magnetic order is left out", "terminating_element": null, "segregated_element": null, "method": "Periodic cells of alternating semiconductor and contact, each with two interfaces and its own orientation of the contact, which takes the strain. The learned potential PET-MAD chose each cell's endings and arrangement. Our DFT code then relaxed all but the semiconductor's middle in r²SCAN (PAW, 480 eV). A barrier joins r²SCAN's Fermi level to the bulk's HSE06 band edges through the electrostatic potential in that middle, with spin–orbit coupling in the valence edge. It and the interface energy are means of the cell's two interfaces. The interface energy is against the bulk semiconductor and the strained contact, whose strain energy is the learned potential's, at the chemical potentials given, which are in the middle of any range that is left free, and against the pure element for any added atoms. That with no reservoir has each cell at the potentials that favour it least, of those that the two crystals allow. A relaxation has settled once its forces are under 0.12 eV/Å and the next step promises under 0.03 eV, or once they are under 0.35 eV/Å and two steps have gained under 0.03 eV.", "check_against_measurements": {"summary": "This method failed its comparison with measurements on such contacts. Against 47 published barriers of cleanly laid contacts on III–V crystals, nearly all pure metals and two on an antimony-covered face, it was 0.30 eV off (root mean square), and 0.19 eV too low on average. The difference between two contacts on one crystal was 0.22 eV off, which is worse than the 0.17 eV of predicting none, though the difference between two semiconductors under one metal did beat that. These compounds, the ordered alloys and interface energies are unchecked. So these values are this method's, and aren't known to be a real contact's.", "properties": {}}, "notes": ["every interface is clean and at 0 K; the search lets the outer 3 to 4 Å of each crystal mix, which for a reactive metal can take up most or all of the contact, as that may be only 11 Å thick", "the search is short and can miss the lowest arrangement, and the barriers have no image lowering or band bending", "the k-mesh is shifted to leave out the zone's centre, so states at a band's very edge aren't sampled; a negative barrier means that the Fermi level lies in the band, and its size is rough", "VASP supplied the band edges' small steps from the k-mesh to the true extrema, and the spin–orbit shift"], "caution": "Some of these results are doubtful; see the notes after them.", "electron_barrier_eV": 1.18, "hole_barrier_eV": 1.06, "hse06_band_gap_eV": 2.23, "interface_energy_J_per_m2": 1.18, "interface_energy_with_no_reservoir_J_per_m2": 1.59, "values_are": "means over the cells", "cells_without_a_result": 0, "barrier_standard_error_eV": 0.07, "barrier_standard_error_is": "from the 0.14 eV by which such a contact's cells usually scatter", "chemical_potentials_against_the_elements_eV": {"Ga": -0.53, "P": -0.53, "Mo": -0.34, "Ir": -0.34}, "cells": [{"contact_face": "(101)", "contact_strains_percent": [4.1, -1.2], "area_angstrom2": 74.3, "formula": "Ga40Ir39Mo32P46", "electron_barrier_eV": 1.15, "hole_barrier_eV": 1.08, "interface_energy_J_per_m2": 1.04, "rough_electron_barriers_at_the_semiconductors_upper_and_lower_faces_from_the_field_in_its_middle_eV": [1.29, 1.01], "k_mesh": [6, 2, 1], "largest_force_eV_per_angstrom": 0.101, "relaxation_settled": true, "thickest_mixed_layer_angstrom": 1.1, "contact_atoms": 71, "contact_atoms_over_3.6_angstrom_from_the_semiconductors": 42, "structure_from_the_learned_potential": {"lattice_angstrom": [[3.854, 3.854, 0.0], [-11.561, 7.707, 0.0], [-2.33, 2.704, 37.451]], "species": ["Ir", "Ir", "Ir", "Ir", "Mo", "Mo", "Mo", "Mo", "Mo", "Mo", "Mo", "Mo", "Ir", "Ir", "Ir", "Ir", "Ir", "Ir", "Ir", "Ir", "P", "P", "P", "P", "P", "Ga", "Ga", "Ga", "Ga", "Ga", "P", "P", "P", "P", "P", "Ga", "Ga", "Ga", "Ga", "Ga", "P", "P", "P", "P", "P", "Ga", "Ga", "Ga", "Ga", "Ga", "P", "P", "P", "P", "P", "Ga", "Ga", "Ga", "Ga", "Ga", "P", "P", "P", "P", "P", "Ga", "Ga", "Ga", "Ga", "Ga", "P", "P", "P", "P", "P", "Ga", "Ga", "Ga", "Ga", "Ga", "P", "P", "P", "P", "P", "Ga", "Ga", "Ga", "Ga", "Ga", "P", "P", "P", "P", "P", "Ga", "Ga", "Ga", "Ga", "Ga", "P", "P", "P", "P", "P", "Ir", "Ir", "Ir", "Ir", "P", "Ir", "Ir", "Ir", "Mo", "Mo", "Mo", "Mo", "Mo", "Mo", "Mo", "Mo", "Ir", "Ir", "Ir", "Ir", "Ir", "Ir", "Ir", "Ir", "Mo", "Mo", "Mo", "Mo", "Mo", "Mo", "Mo", "Mo", "Ir", "Ir", "Ir", "Ir", "Ir", "Ir", "Ir", "Ir", "Mo", "Mo", "Mo", "Mo", "Mo", "Mo", "Mo", "Mo", "Ir", "Ir", "Ir", "Ir"], "cartesian_positions_angstrom": [[-0.262, 4.095, -14.656], [-5.088, 8.94, -14.57], [-2.198, 2.168, -14.652], [-7.023, 7.003, -14.541], [-0.776, 6.479, -13.566], [-7.607, 9.524, -13.533], [-9.492, 7.598, -13.507], [-2.665, 4.581, -13.489], [0.119, 1.817, -13.175], [2.046, 3.726, -13.039], [-4.811, 6.725, -12.837], [-6.688, 4.71, -12.648], [-0.417, 4.209, -11.942], [-5.394, 9.267, -11.936], [-2.309, 2.325, -11.941], [-7.323, 7.311, -11.87], [-7.364, 11.266, -11.433], [-4.263, 4.192, -11.403], [-9.35, 9.333, -11.366], [-2.364, 6.152, -11.312], [-0.105, 2.012, -10.715], [-4.476, 6.273, -10.518], [-7.25, 9.17, -10.436], [-0.145, 5.922, -10.392], [-7.571, 5.66, -10.278], [-9.613, 9.606, -8.94], [-1.946, 1.96, -9.03], [-2.044, 5.822, -8.859], [-5.853, 5.793, -8.683], [-5.62, 9.567, -8.774], [1.932, 3.864, -7.62], [-1.933, 3.851, -7.577], [-9.639, 7.71, -7.523], [-1.914, 7.686, -7.434], [-5.776, 7.707, -7.363], [-7.725, 11.561, -6.154], [-3.833, 7.703, -6.07], [-7.742, 7.719, -6.093], [0.01, 3.859, -6.174], [-3.814, 3.846, -6.119], [0.0, 1.927, -4.769], [-7.708, 5.781, -4.769], [-7.708, 9.634, -4.769], [0.0, 5.781, -4.769], [-3.854, 5.781, -4.769], [-5.781, 9.634, -3.406], [-1.927, 5.781, -3.406], [-5.781, 5.781, -3.406], [1.927, 1.927, -3.406], [-1.927, 1.927, -3.406], [-9.634, 7.708, -2.044], [-1.927, 7.708, -2.044], [-5.781, 7.708, -2.044], [1.927, 3.854, -2.044], [-1.927, 3.854, -2.044], [-3.854, 7.708, -0.681], [0.0, 3.854, -0.681], [-3.854, 3.854, -0.681], [-7.708, 7.708, -0.681], [3.854, 3.854, -0.681], [-7.708, 5.781, 0.681], [0.0, 5.781, 0.681], [-3.854, 5.781, 0.681], [-7.708, 9.634, 0.681], [0.0, 1.927, 0.681], [-1.927, 5.781, 2.044], [-9.634, 9.634, 2.044], [-1.927, 1.927, 2.044], [-5.781, 5.781, 2.044], [-5.781, 9.634, 2.044], [-1.927, 7.708, 3.406], [1.927, 3.854, 3.406], [-1.927, 3.854, 3.406], [-5.781, 7.708, 3.406], [-9.634, 7.708, 3.406], [0.0, 3.854, 4.769], [-7.708, 7.708, 4.769], [3.854, 3.854, 4.769], [-3.854, 3.854, 4.769], [-3.854, 7.708, 4.769], [0.021, 5.782, 6.124], [-7.699, 9.637, 6.143], [-0.007, 1.91, 6.132], [-3.879, 5.778, 6.115], [-7.714, 5.793, 6.152], [-1.936, 5.767, 7.419], [-5.78, 5.795, 7.503], [1.924, 1.938, 7.49], [-5.782, 9.7, 7.532], [-1.919, 1.874, 7.528], [-1.843, 3.873, 8.8], [-1.965, 7.67, 8.811], [-5.78, 7.748, 8.884], [-9.704, 7.778, 8.926], [1.894, 3.784, 8.923], [-3.799, 3.452, 9.949], [-7.74, 7.939, 10.198], [-3.867, 7.785, 10.238], [-0.054, 3.468, 10.354], [-0.078, 0.235, 10.389], [0.983, 5.605, 11.436], [-7.684, 6.067, 11.675], [-7.415, 9.826, 11.749], [-2.31, 6.067, 11.989], [-3.969, 4.637, 11.978], [-0.598, 1.873, 12.159], [-3.642, 7.826, 12.716], [-5.612, 5.978, 12.759], [-0.633, 4.783, 13.021], [1.217, 2.864, 13.136], [-5.617, 9.817, 13.182], [-7.542, 7.915, 13.165], [-2.76, 3.093, 13.308], [-8.148, 10.411, 14.079], [-5.254, 3.666, 14.27], [-10.006, 8.411, 14.248], [-3.225, 5.568, 14.324], [-5.303, 7.636, 14.824], [1.465, 4.71, 14.825], [-7.24, 5.65, 14.867], [-0.516, 2.772, 14.883], [-0.999, 5.227, 15.833], [-7.796, 8.173, 15.845], [-5.842, 10.06, 15.887], [-2.95, 3.297, 15.963], [1.829, 2.39, 16.366], [-3.016, 7.229, 16.398], [-0.1, 0.448, 16.326], [-4.949, 5.306, 16.37], [1.294, 4.836, 17.458], [-7.436, 5.871, 17.53], [-0.634, 2.906, 17.498], [-5.495, 7.785, 17.525], [-7.473, 9.767, 18.034], [-0.779, 6.908, 18.033], [-9.402, 7.837, 18.035], [-2.683, 4.975, 18.019], [1.625, 2.588, 19.111], [-3.238, 7.444, 19.134], [-0.306, 0.665, 19.107], [-5.146, 5.512, 19.121], [-0.4, 4.612, 19.57], [-5.235, 9.447, 19.68], [-2.327, 2.679, 19.574], [-7.158, 7.519, 19.678], [-4.792, 3.223, 20.664], [-9.616, 8.048, 20.766], [-2.864, 5.146, 20.663], [-7.687, 9.973, 20.772], [1.903, 4.236, 21.221], [-6.832, 5.268, 21.253], [-0.044, 2.336, 21.23], [-4.927, 7.207, 21.296], [-0.585, 4.828, 22.263], [-5.431, 9.655, 22.498], [-2.528, 2.882, 22.269], [-7.38, 7.717, 22.505]]}, "structure_relaxed_in_r2scan": {"lattice_angstrom": [[3.854, 3.854, 0.0], [-11.561, 7.707, 0.0], [-2.508, 2.807, 37.453]], "species": ["Ir", "Ir", "Ir", "Ir", "Mo", "Mo", "Mo", "Mo", "Mo", "Mo", "Mo", "Mo", "Ir", "Ir", "Ir", "Ir", "Ir", "Ir", "Ir", "Ir", "P", "P", "P", "P", "P", "Ga", "Ga", "Ga", "Ga", "Ga", "P", "P", "P", "P", "P", "Ga", "Ga", "Ga", "Ga", "Ga", "P", "P", "P", "P", "P", "Ga", "Ga", "Ga", "Ga", "Ga", "P", "P", "P", "P", "P", "Ga", "Ga", "Ga", "Ga", "Ga", "P", "P", "P", "P", "P", "Ga", "Ga", "Ga", "Ga", "Ga", "P", "P", "P", "P", "P", "Ga", "Ga", "Ga", "Ga", "Ga", "P", "P", "P", "P", "P", "Ga", "Ga", "Ga", "Ga", "Ga", "P", "P", "P", "P", "P", "Ga", "Ga", "Ga", "Ga", "Ga", "P", "P", "P", "P", "P", "Ir", "Ir", "Ir", "Ir", "P", "Ir", "Ir", "Ir", "Mo", "Mo", "Mo", "Mo", "Mo", "Mo", "Mo", "Mo", "Ir", "Ir", "Ir", "Ir", "Ir", "Ir", "Ir", "Ir", "Mo", "Mo", "Mo", "Mo", "Mo", "Mo", "Mo", "Mo", "Ir", "Ir", "Ir", "Ir", "Ir", "Ir", "Ir", "Ir", "Mo", "Mo", "Mo", "Mo", "Mo", "Mo", "Mo", "Mo", "Ir", "Ir", "Ir", "Ir"], "cartesian_positions_angstrom": [[-0.107, 4.009, -14.636], [-4.917, 8.832, -14.64], [-2.026, 2.063, -14.636], [-6.867, 6.923, -14.571], [-0.598, 6.393, -13.576], [-7.387, 9.396, -13.535], [-9.287, 7.454, -13.502], [-2.522, 4.488, -13.491], [0.244, 1.752, -13.173], [2.178, 3.668, -12.939], [-4.65, 6.611, -12.905], [-6.468, 4.575, -12.799], [-0.299, 4.133, -11.914], [-5.147, 9.11, -11.984], [-2.193, 2.233, -11.883], [-7.135, 7.203, -11.832], [-7.197, 11.227, -11.425], [-4.176, 4.154, -11.403], [-9.18, 9.272, -11.376], [-2.286, 6.124, -11.354], [0.044, 2.029, -10.71], [-4.405, 6.249, -10.553], [-7.041, 9.116, -10.524], [-0.107, 5.896, -10.395], [-7.715, 5.763, -10.116], [-9.621, 9.583, -8.96], [-1.871, 1.958, -9.08], [-2.015, 5.811, -8.872], [-5.825, 5.755, -8.756], [-5.686, 9.64, -8.652], [1.939, 3.864, -7.651], [-1.916, 3.833, -7.598], [-9.676, 7.763, -7.441], [-1.9, 7.678, -7.449], [-5.781, 7.678, -7.383], [-7.765, 11.571, -6.135], [-3.83, 7.703, -6.089], [-7.732, 7.714, -6.092], [0.021, 3.86, -6.198], [-3.803, 3.839, -6.136], [0.0, 1.927, -4.769], [-7.708, 5.781, -4.769], [-7.708, 9.634, -4.769], [0.0, 5.781, -4.769], [-3.854, 5.781, -4.769], [-5.781, 9.634, -3.406], [-1.927, 5.781, -3.406], [-5.781, 5.781, -3.406], [1.927, 1.927, -3.406], [-1.927, 1.927, -3.406], [-9.634, 7.708, -2.044], [-1.927, 7.708, -2.044], [-5.781, 7.708, -2.044], [1.927, 3.854, -2.044], [-1.927, 3.854, -2.044], [-3.854, 7.708, -0.681], [0.0, 3.854, -0.681], [-3.854, 3.854, -0.681], [-7.708, 7.708, -0.681], [3.854, 3.854, -0.681], [-7.708, 5.781, 0.681], [0.0, 5.781, 0.681], [-3.854, 5.781, 0.681], [-7.708, 9.634, 0.681], [0.0, 1.927, 0.681], [-1.927, 5.781, 2.044], [-9.634, 9.634, 2.044], [-1.927, 1.927, 2.044], [-5.781, 5.781, 2.044], [-5.781, 9.634, 2.044], [-1.927, 7.708, 3.406], [1.927, 3.854, 3.406], [-1.927, 3.854, 3.406], [-5.781, 7.708, 3.406], [-9.634, 7.708, 3.406], [0.0, 3.854, 4.769], [-7.708, 7.708, 4.769], [3.854, 3.854, 4.769], [-3.854, 3.854, 4.769], [-3.854, 7.708, 4.769], [0.014, 5.783, 6.119], [-7.685, 9.636, 6.138], [0.008, 1.914, 6.126], [-3.886, 5.783, 6.119], [-7.716, 5.791, 6.152], [-1.944, 5.777, 7.422], [-5.791, 5.794, 7.519], [1.944, 1.919, 7.486], [-5.774, 9.696, 7.549], [-1.917, 1.884, 7.502], [-1.861, 3.878, 8.786], [-1.964, 7.667, 8.827], [-5.795, 7.751, 8.902], [-9.681, 7.773, 8.946], [1.94, 3.793, 8.878], [-3.805, 3.415, 9.985], [-7.729, 7.898, 10.264], [-3.881, 7.71, 10.258], [-0.005, 3.478, 10.248], [-0.059, 0.269, 10.38], [1.013, 5.593, 11.46], [-7.678, 6.02, 11.702], [-7.435, 9.873, 11.841], [-2.235, 6.028, 11.981], [-3.91, 4.615, 12.017], [-0.552, 1.982, 12.064], [-3.601, 7.779, 12.735], [-5.578, 5.944, 12.76], [-0.598, 4.812, 13.077], [1.238, 2.838, 13.197], [-5.597, 9.785, 13.21], [-7.527, 7.878, 13.149], [-2.675, 3.085, 13.337], [-8.119, 10.333, 14.158], [-5.22, 3.652, 14.257], [-9.99, 8.389, 14.262], [-3.227, 5.536, 14.334], [-5.315, 7.622, 14.828], [1.457, 4.7, 14.884], [-7.23, 5.653, 14.874], [-0.497, 2.76, 14.939], [-0.991, 5.192, 15.882], [-7.782, 8.141, 15.866], [-5.832, 10.028, 15.927], [-2.951, 3.282, 15.98], [1.842, 2.363, 16.368], [-2.98, 7.197, 16.386], [-0.094, 0.426, 16.331], [-4.928, 5.266, 16.36], [1.277, 4.843, 17.5], [-7.408, 5.831, 17.507], [-0.637, 2.9, 17.519], [-5.487, 7.759, 17.505], [-7.489, 9.76, 18.055], [-0.784, 6.895, 18.065], [-9.427, 7.842, 18.061], [-2.689, 4.98, 18.057], [1.606, 2.595, 19.139], [-3.231, 7.429, 19.148], [-0.32, 0.663, 19.13], [-5.149, 5.503, 19.14], [-0.405, 4.608, 19.598], [-5.223, 9.423, 19.642], [-2.327, 2.678, 19.609], [-7.144, 7.494, 19.641], [-4.793, 3.212, 20.669], [-9.593, 8.02, 20.723], [-2.866, 5.14, 20.677], [-7.68, 9.946, 20.735], [1.876, 4.249, 21.262], [-6.852, 5.263, 21.268], [-0.059, 2.338, 21.25], [-4.911, 7.181, 21.292], [-0.596, 4.834, 22.321], [-5.445, 9.662, 22.454], [-2.548, 2.883, 22.344], [-7.399, 7.73, 22.475]]}}, {"contact_face": "(001)", "contact_strains_percent": [2.5, -1.2], "area_angstrom2": 74.3, "formula": "Ga40Ir36Mo36P45", "electron_barrier_eV": 1.06, "hole_barrier_eV": 1.17, "interface_energy_J_per_m2": 1.26, "k_mesh": [6, 2, 1], "largest_force_eV_per_angstrom": 0.115, "relaxation_settled": true, "thickest_mixed_layer_angstrom": 0.0, "contact_atoms": 72, "contact_atoms_over_3.6_angstrom_from_the_semiconductors": 48, "structure_from_the_learned_potential": {"lattice_angstrom": [[3.854, 3.854, 0.0], [-11.561, 7.707, 0.0], [-0.968, 0.958, 37.777]], "species": ["Mo", "Mo", "Mo", "Mo", "Mo", "Mo", "Ir", "Ir", "Ir", "Ir", "Ir", "Ir", "Ir", "Ir", "Ir", "Ir", "Ir", "Ir", "Mo", "Mo", "Mo", "Mo", "Mo", "Mo", "P", "P", "P", "P", "P", "Ga", "Ga", "Ga", "Ga", "Ga", "P", "P", "P", "P", "P", "Ga", "Ga", "Ga", "Ga", "Ga", "P", "P", "P", "P", "P", "Ga", "Ga", "Ga", "Ga", "Ga", "P", "P", "P", "P", "P", "Ga", "Ga", "Ga", "Ga", "Ga", "P", "P", "P", "P", "P", "Ga", "Ga", "Ga", "Ga", "Ga", "P", "P", "P", "P", "P", "Ga", "Ga", "Ga", "Ga", "Ga", "P", "P", "P", "P", "P", "Ga", "Ga", "Ga", "Ga", "Ga", "P", "P", "P", "P", "P", "Ga", "Ga", "Ga", "Ga", "Ga", "P", "P", "P", "P", "P", "Mo", "Mo", "Mo", "Mo", "Mo", "Mo", "Ir", "Ir", "Ir", "Ir", "Ir", "Ir", "Ir", "Ir", "Ir", "Ir", "Ir", "Ir", "Mo", "Mo", "Mo", "Mo", "Mo", "Mo", "Mo", "Mo", "Mo", "Mo", "Mo", "Mo", "Ir", "Ir", "Ir", "Ir", "Ir", "Ir", "Ir", "Ir", "Ir", "Ir", "Ir", "Ir", "Mo", "Mo", "Mo", "Mo", "Mo", "Mo"], "cartesian_positions_angstrom": [[-0.657, 0.655, -14.987], [-7.042, 7.048, -14.989], [-5.102, 8.98, -14.975], [1.257, 2.578, -14.975], [-3.85, 3.851, -14.916], [-1.922, 5.779, -14.891], [-9.632, 7.707, -14.325], [-7.705, 9.635, -14.247], [-4.488, 6.404, -14.185], [0.641, 5.156, -14.18], [-1.315, 3.224, -14.17], [-6.386, 4.484, -14.167], [-6.116, 8.038, -12.629], [2.27, 3.52, -12.626], [0.377, 1.527, -12.582], [-8.078, 6.178, -12.587], [-0.962, 6.768, -12.457], [-2.888, 4.792, -12.455], [-0.263, 4.122, -11.888], [-3.592, 7.438, -11.89], [-6.764, 10.566, -11.932], [-8.647, 8.696, -11.932], [-2.168, 2.171, -11.779], [-5.532, 5.538, -11.778], [-7.736, 5.45, -10.392], [0.028, 2.263, -10.391], [-0.283, 5.906, -10.326], [-3.568, 5.657, -10.326], [-7.707, 9.629, -9.97], [-5.719, 5.726, -8.999], [-1.99, 1.976, -8.996], [-5.67, 9.612, -8.796], [1.817, 1.949, -8.795], [-1.926, 5.778, -8.65], [-5.743, 7.625, -7.541], [1.89, 3.933, -7.54], [-9.633, 7.707, -7.473], [-5.784, 3.915, -7.467], [-1.923, 3.789, -7.466], [-7.735, 11.561, -6.138], [-3.86, 7.706, -6.115], [-7.678, 7.71, -6.138], [0.008, 3.857, -6.115], [-3.853, 3.855, -6.109], [0.0, 1.927, -4.769], [-7.708, 5.781, -4.769], [-7.708, 9.634, -4.769], [0.0, 5.781, -4.769], [-3.854, 5.781, -4.769], [-5.781, 9.634, -3.406], [-1.927, 5.781, -3.406], [-5.781, 5.781, -3.406], [1.927, 1.927, -3.406], [-1.927, 1.927, -3.406], [-9.634, 7.708, -2.044], [-1.927, 7.708, -2.044], [-5.781, 7.708, -2.044], [1.927, 3.854, -2.044], [-1.927, 3.854, -2.044], [-3.854, 7.708, -0.681], [0.0, 3.854, -0.681], [-3.854, 3.854, -0.681], [-7.708, 7.708, -0.681], [3.854, 3.854, -0.681], [-7.708, 5.781, 0.681], [0.0, 5.781, 0.681], [-3.854, 5.781, 0.681], [-7.708, 9.634, 0.681], [0.0, 1.927, 0.681], [-1.927, 5.781, 2.044], [-9.634, 9.634, 2.044], [-1.927, 1.927, 2.044], [-5.781, 5.781, 2.044], [-5.781, 9.634, 2.044], [-1.927, 7.708, 3.406], [1.927, 3.854, 3.406], [-1.927, 3.854, 3.406], [-5.781, 7.708, 3.406], [-9.634, 7.708, 3.406], [0.0, 3.854, 4.769], [-7.708, 7.708, 4.769], [3.854, 3.854, 4.769], [-3.854, 3.854, 4.769], [-3.854, 7.708, 4.769], [-0.009, 5.786, 6.141], [-7.708, 9.641, 6.125], [-0.003, 1.918, 6.125], [-3.854, 5.78, 6.153], [-7.7, 5.774, 6.14], [-9.635, 9.634, 7.469], [-1.926, 1.935, 7.478], [-5.783, 9.629, 7.478], [-1.93, 5.754, 7.518], [-5.779, 5.809, 7.517], [-5.78, 3.854, 8.85], [1.864, 3.855, 8.826], [-9.574, 7.704, 8.828], [-1.846, 3.811, 8.909], [-5.863, 7.749, 8.908], [3.852, 3.851, 10.014], [-3.877, 7.821, 10.166], [-3.83, 3.738, 10.169], [-7.761, 7.772, 10.362], [0.056, 3.782, 10.362], [-3.855, 5.78, 11.327], [-7.834, 9.915, 11.689], [0.12, 1.641, 11.689], [-8.04, 5.756, 11.757], [0.329, 5.797, 11.756], [-7.954, 7.951, 13.146], [0.241, 3.606, 13.148], [-2.926, 6.714, 13.296], [-4.786, 4.843, 13.294], [-6.051, 9.89, 13.252], [-1.659, 1.662, 13.253], [-10.574, 8.666, 13.821], [2.863, 2.891, 13.824], [-0.401, 6.156, 13.948], [-7.309, 5.403, 13.948], [-2.257, 4.191, 13.996], [-5.448, 7.367, 13.997], [1.295, 4.458, 15.532], [-9.007, 7.095, 15.531], [-0.625, 2.559, 15.548], [-7.087, 8.994, 15.549], [-3.856, 5.777, 15.615], [-1.928, 7.703, 15.685], [-11.56, 7.705, 16.254], [-9.634, 9.632, 16.279], [-3.199, 3.176, 16.339], [-4.505, 8.38, 16.338], [-6.436, 6.44, 16.351], [-1.268, 5.118, 16.351], [0.32, 3.531, 17.983], [-2.89, 6.739, 18.035], [-6.099, 9.949, 17.973], [-1.609, 1.601, 17.975], [-4.817, 4.811, 18.037], [-8.025, 8.021, 17.984], [-2.253, 4.172, 18.757], [-5.456, 7.382, 18.758], [2.89, 2.888, 18.689], [-0.324, 6.099, 18.756], [-7.386, 5.455, 18.755], [0.962, 0.959, 18.696], [-0.644, 2.562, 20.385], [-3.855, 5.776, 20.452], [-7.068, 8.992, 20.382], [1.283, 4.487, 20.385], [-1.93, 7.702, 20.445], [-8.995, 7.061, 20.386], [-1.284, 5.13, 21.166], [-4.498, 8.348, 21.167], [-11.561, 7.702, 21.104], [-3.207, 3.205, 21.157], [-6.425, 6.422, 21.156], [-9.634, 9.629, 21.103]]}, "structure_relaxed_in_r2scan": {"lattice_angstrom": [[3.854, 3.854, 0.0], [-11.561, 7.707, 0.0], [-0.966, 0.96, 37.744]], "species": ["Mo", "Mo", "Mo", "Mo", "Mo", "Mo", "Ir", "Ir", "Ir", "Ir", "Ir", "Ir", "Ir", "Ir", "Ir", "Ir", "Ir", "Ir", "Mo", "Mo", "Mo", "Mo", "Mo", "Mo", "P", "P", "P", "P", "P", "Ga", "Ga", "Ga", "Ga", "Ga", "P", "P", "P", "P", "P", "Ga", "Ga", "Ga", "Ga", "Ga", "P", "P", "P", "P", "P", "Ga", "Ga", "Ga", "Ga", "Ga", "P", "P", "P", "P", "P", "Ga", "Ga", "Ga", "Ga", "Ga", "P", "P", "P", "P", "P", "Ga", "Ga", "Ga", "Ga", "Ga", "P", "P", "P", "P", "P", "Ga", "Ga", "Ga", "Ga", "Ga", "P", "P", "P", "P", "P", "Ga", "Ga", "Ga", "Ga", "Ga", "P", "P", "P", "P", "P", "Ga", "Ga", "Ga", "Ga", "Ga", "P", "P", "P", "P", "P", "Mo", "Mo", "Mo", "Mo", "Mo", "Mo", "Ir", "Ir", "Ir", "Ir", "Ir", "Ir", "Ir", "Ir", "Ir", "Ir", "Ir", "Ir", "Mo", "Mo", "Mo", "Mo", "Mo", "Mo", "Mo", "Mo", "Mo", "Mo", "Mo", "Mo", "Ir", "Ir", "Ir", "Ir", "Ir", "Ir", "Ir", "Ir", "Ir", "Ir", "Ir", "Ir", "Mo", "Mo", "Mo", "Mo", "Mo", "Mo"], "cartesian_positions_angstrom": [[-0.659, 0.639, -14.989], [-7.043, 7.07, -14.989], [-5.121, 8.981, -14.975], [1.268, 2.58, -14.972], [-3.85, 3.857, -14.925], [-1.925, 5.78, -14.894], [-9.631, 7.707, -14.292], [-7.707, 9.635, -14.262], [-4.489, 6.412, -14.197], [0.64, 5.152, -14.2], [-1.303, 3.226, -14.18], [-6.405, 4.487, -14.182], [-6.101, 8.04, -12.663], [2.248, 3.523, -12.661], [0.381, 1.51, -12.576], [-8.088, 6.199, -12.572], [-0.974, 6.779, -12.484], [-2.88, 4.785, -12.485], [-0.268, 4.127, -11.885], [-3.585, 7.438, -11.884], [-6.784, 10.548, -11.91], [-8.632, 8.726, -11.906], [-2.179, 2.184, -11.825], [-5.529, 5.524, -11.826], [-7.727, 5.437, -10.39], [0.026, 2.274, -10.394], [-0.274, 5.938, -10.341], [-3.578, 5.629, -10.34], [-7.701, 9.633, -9.896], [-5.721, 5.741, -9.002], [-1.981, 1.964, -9.005], [-5.657, 9.618, -8.792], [1.812, 1.94, -8.797], [-1.925, 5.779, -8.684], [-5.732, 7.636, -7.527], [1.882, 3.923, -7.53], [-9.633, 7.707, -7.467], [-5.792, 3.908, -7.48], [-1.913, 3.798, -7.48], [-7.733, 11.558, -6.146], [-3.855, 7.705, -6.117], [-7.68, 7.711, -6.145], [0.004, 3.856, -6.118], [-3.852, 3.854, -6.13], [0.0, 1.927, -4.769], [-7.708, 5.781, -4.769], [-7.708, 9.634, -4.769], [0.0, 5.781, -4.769], [-3.854, 5.781, -4.769], [-5.781, 9.634, -3.406], [-1.927, 5.781, -3.406], [-5.781, 5.781, -3.406], [1.927, 1.927, -3.406], [-1.927, 1.927, -3.406], [-9.634, 7.708, -2.044], [-1.927, 7.708, -2.044], [-5.781, 7.708, -2.044], [1.927, 3.854, -2.044], [-1.927, 3.854, -2.044], [-3.854, 7.708, -0.681], [0.0, 3.854, -0.681], [-3.854, 3.854, -0.681], [-7.708, 7.708, -0.681], [3.854, 3.854, -0.681], [-7.708, 5.781, 0.681], [0.0, 5.781, 0.681], [-3.854, 5.781, 0.681], [-7.708, 9.634, 0.681], [0.0, 1.927, 0.681], [-1.927, 5.781, 2.044], [-9.634, 9.634, 2.044], [-1.927, 1.927, 2.044], [-5.781, 5.781, 2.044], [-5.781, 9.634, 2.044], [-1.927, 7.708, 3.406], [1.927, 3.854, 3.406], [-1.927, 3.854, 3.406], [-5.781, 7.708, 3.406], [-9.634, 7.708, 3.406], [0.0, 3.854, 4.769], [-7.708, 7.708, 4.769], [3.854, 3.854, 4.769], [-3.854, 3.854, 4.769], [-3.854, 7.708, 4.769], [-0.008, 5.785, 6.135], [-7.714, 9.644, 6.124], [0.005, 1.917, 6.125], [-3.854, 5.781, 6.144], [-7.701, 5.776, 6.134], [-9.635, 9.634, 7.495], [-1.923, 1.929, 7.477], [-5.786, 9.633, 7.474], [-1.932, 5.754, 7.519], [-5.776, 5.805, 7.517], [-5.78, 3.854, 8.84], [1.87, 3.867, 8.844], [-9.58, 7.692, 8.844], [-1.856, 3.803, 8.896], [-5.855, 7.758, 8.892], [3.853, 3.851, 10.049], [-3.874, 7.828, 10.159], [-3.837, 3.734, 10.167], [-7.748, 7.764, 10.37], [0.04, 3.792, 10.373], [-3.853, 5.784, 11.263], [-7.863, 9.906, 11.708], [0.156, 1.646, 11.709], [-8.051, 5.755, 11.761], [0.346, 5.801, 11.763], [-7.961, 7.954, 13.194], [0.253, 3.597, 13.192], [-2.939, 6.696, 13.28], [-4.764, 4.852, 13.275], [-6.05, 9.9, 13.253], [-1.656, 1.65, 13.255], [-10.565, 8.658, 13.853], [2.858, 2.892, 13.854], [-0.417, 6.158, 13.947], [-7.29, 5.392, 13.942], [-2.257, 4.169, 14.034], [-5.45, 7.38, 14.034], [1.297, 4.473, 15.55], [-9.002, 7.077, 15.55], [-0.63, 2.559, 15.572], [-7.079, 8.995, 15.568], [-3.854, 5.776, 15.633], [-1.928, 7.705, 15.664], [-11.562, 7.703, 16.264], [-9.633, 9.632, 16.295], [-3.203, 3.187, 16.346], [-4.51, 8.366, 16.345], [-6.416, 6.439, 16.363], [-1.289, 5.115, 16.36], [0.321, 3.522, 17.967], [-2.892, 6.737, 18.01], [-6.099, 9.959, 17.971], [-1.606, 1.598, 17.973], [-4.812, 4.813, 18.014], [-8.035, 8.025, 17.968], [-2.252, 4.171, 18.735], [-5.46, 7.384, 18.735], [2.892, 2.885, 18.693], [-0.323, 6.096, 18.742], [-7.383, 5.455, 18.739], [0.962, 0.959, 18.687], [-0.643, 2.564, 20.373], [-3.856, 5.779, 20.423], [-7.063, 8.988, 20.381], [1.283, 4.491, 20.382], [-1.926, 7.702, 20.429], [-8.993, 7.064, 20.376], [-1.289, 5.135, 21.144], [-4.488, 8.349, 21.146], [-11.566, 7.704, 21.104], [-3.217, 3.207, 21.147], [-6.423, 6.414, 21.145], [-9.633, 9.634, 21.102]]}}, {"contact_face": "(001)", "contact_strains_percent": [4.5, -0.4], "area_angstrom2": 89.1, "formula": "Ga48Ir51Mo49P55", "electron_barrier_eV": 1.28, "hole_barrier_eV": 0.96, "interface_energy_J_per_m2": 1.28, "rough_electron_barriers_at_the_semiconductors_upper_and_lower_faces_from_the_field_in_its_middle_eV": [1.22, 1.33], "depth_of_the_deepest_atom_whose_bonding_differs_from_the_bulks_angstrom": 4.0, "k_mesh": [6, 2, 1], "largest_force_eV_per_angstrom": 0.044, "relaxation_settled": true, "thickest_mixed_layer_angstrom": 0.9, "contact_atoms": 100, "contact_atoms_over_3.6_angstrom_from_the_semiconductors": 70, "structure_from_the_learned_potential": {"lattice_angstrom": [[3.854, 3.854, 0.0], [-11.561, 11.561, 0.0], [-6.099, 4.356, 39.959]], "species": ["Ir", "Ir", "Ir", "Ir", "Ir", "Ir", "Ir", "Mo", "Mo", "Mo", "Mo", "Mo", "Mo", "Mo", "Mo", "Mo", "Mo", "Mo", "Mo", "Mo", "Mo", "Ir", "Ir", "Ir", "Ir", "Ir", "Ir", "Ir", "P", "P", "P", "P", "P", "P", "Ir", "Ga", "Ga", "Ga", "Ga", "Ga", "Ga", "P", "P", "P", "P", "P", "P", "Ga", "Ga", "Ga", "Ga", "Ga", "Ga", "P", "P", "P", "P", "P", "P", "Ga", "Ga", "Ga", "Ga", "Ga", "Ga", "P", "P", "P", "P", "P", "P", "Ga", "Ga", "Ga", "Ga", "Ga", "Ga", "P", "P", "P", "P", "P", "P", "Ga", "Ga", "Ga", "Ga", "Ga", "Ga", "P", "P", "P", "P", "P", "P", "Ga", "Ga", "Ga", "Ga", "Ga", "Ga", "P", "P", "P", "P", "P", "P", "Ga", "Ga", "Ga", "Ga", "Ga", "Ga", "P", "P", "P", "P", "P", "P", "Ga", "Ga", "Ga", "Ga", "Ga", "Ga", "Ir", "P", "P", "P", "P", "P", "P", "P", "Mo", "Mo", "Mo", "Mo", "Mo", "Mo", "Mo", "Ir", "Ir", "Ir", "Ir", "Ir", "Ir", "Ir", "Ir", "Ir", "Ir", "Ir", "Ir", "Ir", "Ir", "Mo", "Mo", "Mo", "Mo", "Mo", "Mo", "Mo", "Mo", "Mo", "Mo", "Mo", "Mo", "Mo", "Mo", "Ir", "Ir", "Ir", "Ir", "Ir", "Ir", "Ir", "Ir", "Ir", "Ir", "Ir", "Ir", "Ir", "Ir", "Mo", "Mo", "Mo", "Mo", "Mo", "Mo", "Mo", "Mo", "Mo", "Mo", "Mo", "Mo", "Mo", "Mo", "Ir", "Ir", "Ir", "Ir", "Ir", "Ir", "Ir"], "cartesian_positions_angstrom": [[-1.469, 5.052, -14.805], [1.267, 4.505, -14.804], [-8.616, 11.102, -14.807], [0.158, 0.105, -14.803], [-5.889, 10.57, -14.787], [-3.14, 10.023, -14.763], [-4.234, 5.61, -14.759], [-0.652, 2.579, -14.036], [0.462, 6.979, -14.041], [2.12, 2.041, -14.053], [-2.3, 7.532, -14.034], [-6.712, 13.038, -14.032], [-5.022, 8.125, -14.039], [-7.791, 8.667, -14.017], [-9.94, 11.368, -12.532], [-2.807, 5.333, -12.495], [2.622, 4.21, -12.498], [-0.113, 4.78, -12.448], [-5.664, 5.865, -12.456], [-4.506, 10.292, -12.423], [-7.255, 10.908, -12.348], [-6.45, 8.3, -11.723], [-3.742, 7.704, -11.67], [0.755, 2.256, -11.644], [-0.832, 7.409, -11.663], [-2.019, 2.786, -11.624], [-8.073, 13.383, -11.594], [-5.296, 12.826, -11.607], [-11.318, 11.642, -10.467], [-3.982, 5.684, -10.31], [-3.863, 9.508, -10.192], [-0.395, 3.586, -10.196], [-0.152, 5.832, -10.116], [-7.46, 9.646, -10.114], [-9.023, 11.309, -9.9], [-6.595, 12.224, -9.648], [2.105, 2.231, -9.338], [-1.98, 9.605, -8.835], [-2.136, 5.792, -8.752], [1.834, 5.942, -8.822], [-5.642, 9.497, -8.614], [1.987, 3.881, -7.651], [-9.535, 11.673, -7.616], [-5.815, 11.545, -7.502], [-1.973, 7.713, -7.452], [-1.988, 3.903, -7.377], [-5.764, 7.579, -7.386], [-7.731, 7.733, -6.128], [-7.736, 11.568, -6.148], [-0.055, 7.704, -6.072], [-3.852, 7.702, -6.066], [0.091, -0.014, -6.25], [0.054, 3.848, -6.157], [-7.708, 9.634, -4.769], [-7.708, 13.488, -4.769], [-3.854, 5.781, -4.769], [-3.854, 9.634, -4.769], [0.0, 1.927, -4.769], [0.0, 5.781, -4.769], [-5.781, 5.781, -3.406], [-5.781, 9.634, -3.406], [1.927, 5.781, -3.406], [-1.927, 5.781, -3.406], [-9.634, 9.634, -3.406], [1.927, 1.927, -3.406], [-5.781, 7.708, -2.044], [-5.781, 11.561, -2.044], [-1.927, 3.854, -2.044], [-1.927, 7.708, -2.044], [-9.634, 11.561, -2.044], [1.927, 3.854, -2.044], [0.0, 7.708, -0.681], [-3.854, 7.708, -0.681], [0.0, 0.0, -0.681], [0.0, 3.854, -0.681], [-3.854, 11.561, -0.681], [-7.708, 11.561, -0.681], [-3.854, 5.781, 0.681], [-3.854, 9.634, 0.681], [0.0, 1.927, 0.681], [0.0, 5.781, 0.681], [-7.708, 9.634, 0.681], [-7.708, 13.488, 0.681], [1.927, 5.781, 2.044], [-1.927, 5.781, 2.044], [-9.634, 9.634, 2.044], [1.927, 1.927, 2.044], [-5.781, 5.781, 2.044], [-5.781, 9.634, 2.044], [-1.927, 3.854, 3.406], [-1.927, 7.708, 3.406], [-9.634, 11.561, 3.406], [1.927, 3.854, 3.406], [-5.781, 7.708, 3.406], [-5.781, 11.561, 3.406], [0.0, 0.0, 4.769], [0.0, 3.854, 4.769], [-3.854, 11.561, 4.769], [-7.708, 11.561, 4.769], [0.0, 7.708, 4.769], [-3.854, 7.708, 4.769], [-0.037, 1.935, 6.184], [-0.038, 5.783, 6.181], [-7.679, 9.631, 6.069], [-7.761, 13.503, 6.148], [-3.842, 5.783, 6.133], [-3.774, 9.612, 6.106], [-5.728, 9.538, 7.366], [-9.615, 9.701, 7.384], [-1.869, 9.61, 7.525], [-1.977, 5.827, 7.566], [-1.977, 1.962, 7.567], [1.878, 1.917, 7.59], [-5.624, 11.535, 8.522], [-5.688, 7.697, 8.867], [-9.551, 11.506, 8.882], [-2.121, 3.907, 8.959], [1.79, 3.871, 8.953], [-1.934, 7.758, 8.993], [-7.431, 11.463, 9.89], [-3.87, 11.563, 9.998], [-0.173, 4.045, 10.262], [-3.847, 7.922, 10.37], [-0.101, 7.782, 10.558], [3.18, 3.947, 10.836], [-9.904, 11.093, 11.191], [-7.643, 9.617, 11.264], [-4.406, 10.042, 11.733], [-0.862, 2.264, 11.774], [-6.732, 12.69, 11.78], [-9.545, 13.206, 11.857], [-0.793, 5.655, 11.978], [-4.141, 6.274, 12.064], [-0.678, 7.978, 13.135], [-6.214, 9.16, 13.176], [-3.473, 8.517, 13.237], [0.929, 3.175, 13.254], [-7.86, 14.149, 13.276], [-1.783, 3.737, 13.326], [-8.926, 9.641, 13.318], [-2.648, 6.118, 13.929], [-5.42, 6.665, 13.937], [-4.244, 11.058, 13.948], [-9.765, 12.138, 13.96], [-0.978, 1.181, 13.973], [-7.003, 11.604, 13.998], [0.167, 5.6, 14.047], [-2.074, 8.305, 15.553], [-4.818, 8.858, 15.565], [2.315, 2.81, 15.59], [-0.42, 3.368, 15.604], [-3.187, 3.923, 15.597], [-7.548, 9.408, 15.589], [-6.488, 13.82, 15.615], [-4.002, 6.393, 16.309], [0.41, 0.881, 16.339], [-8.394, 11.889, 16.332], [-5.636, 11.337, 16.33], [-6.761, 6.93, 16.354], [1.548, 5.285, 16.379], [-1.228, 5.857, 16.367], [-8.948, 9.692, 17.992], [-6.19, 9.148, 17.993], [-7.849, 14.099, 17.998], [-1.799, 3.642, 18.004], [0.959, 3.083, 18.012], [-0.692, 8.047, 17.995], [-3.451, 8.578, 17.976], [-4.271, 11.067, 18.732], [-5.375, 6.664, 18.725], [-7.023, 11.621, 18.731], [-0.965, 1.158, 18.748], [-9.776, 12.168, 18.738], [0.129, 5.565, 18.741], [-2.628, 6.118, 18.727], [-7.576, 9.417, 20.385], [-4.823, 8.863, 20.38], [-6.475, 13.82, 20.391], [-0.418, 3.36, 20.395], [2.334, 2.807, 20.396], [-3.174, 3.911, 20.387], [-2.073, 8.314, 20.38], [-5.645, 11.344, 21.124], [-6.747, 6.936, 21.121], [-8.396, 11.893, 21.132], [1.515, 5.287, 21.135], [0.412, 0.881, 21.138], [-1.243, 5.841, 21.13], [-3.993, 6.391, 21.126], [-8.949, 9.694, 22.766], [-6.194, 9.142, 22.752], [-7.852, 14.097, 22.77], [-1.792, 3.63, 22.764], [0.951, 3.084, 22.773], [-0.681, 8.039, 22.766], [-3.448, 8.587, 22.756], [-4.269, 11.066, 23.506], [-5.374, 6.661, 23.505], [-7.02, 11.623, 23.51], [-0.974, 1.154, 23.521], [-9.776, 12.168, 23.514], [0.129, 5.561, 23.512], [-2.618, 6.111, 23.501]]}, "structure_relaxed_in_r2scan": {"lattice_angstrom": [[3.854, 3.854, 0.0], [-11.561, 11.561, 0.0], [-6.128, 4.335, 39.932]], "species": ["Ir", "Ir", "Ir", "Ir", "Ir", "Ir", "Ir", "Mo", "Mo", "Mo", "Mo", "Mo", "Mo", "Mo", "Mo", "Mo", "Mo", "Mo", "Mo", "Mo", "Mo", "Ir", "Ir", "Ir", "Ir", "Ir", "Ir", "Ir", "P", "P", "P", "P", "P", "P", "Ir", "Ga", "Ga", "Ga", "Ga", "Ga", "Ga", "P", "P", "P", "P", "P", "P", "Ga", "Ga", "Ga", "Ga", "Ga", "Ga", "P", "P", "P", "P", "P", "P", "Ga", "Ga", "Ga", "Ga", "Ga", "Ga", "P", "P", "P", "P", "P", "P", "Ga", "Ga", "Ga", "Ga", "Ga", "Ga", "P", "P", "P", "P", "P", "P", "Ga", "Ga", "Ga", "Ga", "Ga", "Ga", "P", "P", "P", "P", "P", "P", "Ga", "Ga", "Ga", "Ga", "Ga", "Ga", "P", "P", "P", "P", "P", "P", "Ga", "Ga", "Ga", "Ga", "Ga", "Ga", "P", "P", "P", "P", "P", "P", "Ga", "Ga", "Ga", "Ga", "Ga", "Ga", "Ir", "P", "P", "P", "P", "P", "P", "P", "Mo", "Mo", "Mo", "Mo", "Mo", "Mo", "Mo", "Ir", "Ir", "Ir", "Ir", "Ir", "Ir", "Ir", "Ir", "Ir", "Ir", "Ir", "Ir", "Ir", "Ir", "Mo", "Mo", "Mo", "Mo", "Mo", "Mo", "Mo", "Mo", "Mo", "Mo", "Mo", "Mo", "Mo", "Mo", "Ir", "Ir", "Ir", "Ir", "Ir", "Ir", "Ir", "Ir", "Ir", "Ir", "Ir", "Ir", "Ir", "Ir", "Mo", "Mo", "Mo", "Mo", "Mo", "Mo", "Mo", "Mo", "Mo", "Mo", "Mo", "Mo", "Mo", "Mo", "Ir", "Ir", "Ir", "Ir", "Ir", "Ir", "Ir"], "cartesian_positions_angstrom": [[-1.475, 5.099, -14.796], [1.249, 4.544, -14.809], [-8.621, 11.151, -14.794], [0.151, 0.14, -14.808], [-5.898, 10.598, -14.779], [-3.14, 10.061, -14.764], [-4.236, 5.664, -14.758], [-0.673, 2.605, -14.085], [0.43, 7.019, -14.064], [2.085, 2.068, -14.099], [-2.328, 7.569, -14.038], [-6.707, 13.073, -14.064], [-5.012, 8.168, -14.068], [-7.829, 8.695, -14.031], [-9.988, 11.428, -12.522], [-2.827, 5.384, -12.509], [2.615, 4.277, -12.509], [-0.113, 4.825, -12.461], [-5.688, 5.909, -12.456], [-4.521, 10.342, -12.434], [-7.273, 10.962, -12.381], [-6.459, 8.37, -11.747], [-3.752, 7.77, -11.707], [0.718, 2.288, -11.697], [-0.842, 7.442, -11.687], [-2.038, 2.816, -11.68], [-8.098, 13.404, -11.704], [-5.345, 12.903, -11.615], [-11.343, 11.688, -10.447], [-3.968, 5.75, -10.319], [-3.843, 9.579, -10.204], [-0.447, 3.587, -10.218], [-0.13, 5.85, -10.135], [-7.479, 9.685, -10.144], [-9.026, 11.392, -9.854], [-6.626, 12.284, -9.631], [2.149, 2.359, -9.486], [-1.96, 9.625, -8.852], [-2.127, 5.803, -8.775], [1.829, 5.954, -8.802], [-5.634, 9.513, -8.648], [1.965, 3.871, -7.643], [-9.534, 11.336, -7.583], [-5.805, 11.566, -7.505], [-1.972, 7.726, -7.469], [-1.998, 3.92, -7.369], [-5.764, 7.602, -7.401], [-7.73, 7.73, -6.13], [-7.726, 11.549, -6.145], [-0.068, 7.705, -6.077], [-3.853, 7.705, -6.078], [0.084, -0.01, -6.251], [0.038, 3.85, -6.155], [-7.708, 9.634, -4.769], [-7.708, 13.488, -4.769], [-3.854, 5.781, -4.769], [-3.854, 9.634, -4.769], [0.0, 1.927, -4.769], [0.0, 5.781, -4.769], [-5.781, 5.781, -3.406], [-5.781, 9.634, -3.406], [1.927, 5.781, -3.406], [-1.927, 5.781, -3.406], [-9.634, 9.634, -3.406], [1.927, 1.927, -3.406], [-5.781, 7.708, -2.044], [-5.781, 11.561, -2.044], [-1.927, 3.854, -2.044], [-1.927, 7.708, -2.044], [-9.634, 11.561, -2.044], [1.927, 3.854, -2.044], [0.0, 7.708, -0.681], [-3.854, 7.708, -0.681], [0.0, 0.0, -0.681], [0.0, 3.854, -0.681], [-3.854, 11.561, -0.681], [-7.708, 11.561, -0.681], [-3.854, 5.781, 0.681], [-3.854, 9.634, 0.681], [0.0, 1.927, 0.681], [0.0, 5.781, 0.681], [-7.708, 9.634, 0.681], [-7.708, 13.488, 0.681], [1.927, 5.781, 2.044], [-1.927, 5.781, 2.044], [-9.634, 9.634, 2.044], [1.927, 1.927, 2.044], [-5.781, 5.781, 2.044], [-5.781, 9.634, 2.044], [-1.927, 3.854, 3.406], [-1.927, 7.708, 3.406], [-9.634, 11.561, 3.406], [1.927, 3.854, 3.406], [-5.781, 7.708, 3.406], [-5.781, 11.561, 3.406], [0.0, 0.0, 4.769], [0.0, 3.854, 4.769], [-3.854, 11.561, 4.769], [-7.708, 11.561, 4.769], [0.0, 7.708, 4.769], [-3.854, 7.708, 4.769], [-0.014, 1.932, 6.161], [-0.015, 5.787, 6.172], [-7.658, 9.629, 6.078], [-7.748, 13.491, 6.135], [-3.814, 5.781, 6.15], [-3.754, 9.614, 6.124], [-5.708, 9.528, 7.395], [-9.606, 9.685, 7.374], [-1.838, 9.595, 7.558], [-1.933, 5.811, 7.589], [-1.942, 1.974, 7.543], [1.891, 1.899, 7.564], [-5.596, 11.537, 8.546], [-5.642, 7.696, 8.904], [-9.542, 11.49, 8.858], [-2.006, 3.879, 8.983], [1.826, 3.867, 8.884], [-1.833, 7.733, 9.03], [-7.444, 11.496, 9.869], [-3.833, 11.572, 10.026], [-0.053, 4.106, 10.307], [-3.756, 7.884, 10.378], [0.056, 7.744, 10.594], [3.182, 3.965, 10.768], [-9.927, 11.14, 11.185], [-7.638, 9.657, 11.268], [-4.406, 10.082, 11.764], [-0.946, 2.226, 11.806], [-6.815, 12.712, 11.801], [-9.583, 13.214, 11.87], [-0.914, 5.632, 11.975], [-4.176, 6.316, 12.095], [-0.73, 7.988, 13.131], [-6.218, 9.184, 13.186], [-3.485, 8.544, 13.245], [0.878, 3.225, 13.197], [-7.912, 14.214, 13.271], [-1.879, 3.743, 13.292], [-8.976, 9.656, 13.298], [-2.71, 6.136, 13.965], [-5.441, 6.716, 13.968], [-4.277, 11.088, 13.95], [-9.821, 12.151, 13.943], [-1.056, 1.197, 13.968], [-7.05, 11.611, 13.968], [0.058, 5.601, 14.045], [-2.107, 8.345, 15.573], [-4.855, 8.878, 15.585], [2.258, 2.82, 15.567], [-0.482, 3.37, 15.59], [-3.246, 3.926, 15.59], [-7.595, 9.436, 15.589], [-6.53, 13.844, 15.594], [-4.036, 6.424, 16.33], [0.361, 0.906, 16.316], [-8.447, 11.905, 16.313], [-5.694, 11.356, 16.327], [-6.799, 6.979, 16.349], [1.484, 5.307, 16.356], [-1.298, 5.866, 16.365], [-8.994, 9.721, 17.978], [-6.236, 9.167, 17.987], [-7.887, 14.124, 17.976], [-1.837, 3.659, 17.983], [0.904, 3.107, 17.988], [-0.734, 8.065, 17.99], [-3.498, 8.601, 17.966], [-4.316, 11.088, 18.695], [-5.419, 6.683, 18.699], [-7.066, 11.644, 18.695], [-1.011, 1.177, 18.706], [-9.822, 12.191, 18.697], [0.088, 5.584, 18.71], [-2.668, 6.134, 18.708], [-7.62, 9.441, 20.37], [-4.865, 8.889, 20.369], [-6.516, 13.845, 20.371], [-0.454, 3.377, 20.377], [2.294, 2.833, 20.376], [-3.211, 3.932, 20.379], [-2.11, 8.335, 20.373], [-5.695, 11.376, 21.096], [-6.792, 6.964, 21.088], [-8.438, 11.925, 21.098], [1.481, 5.312, 21.106], [0.37, 0.899, 21.108], [-1.286, 5.857, 21.101], [-4.032, 6.418, 21.096], [-8.989, 9.707, 22.739], [-6.243, 9.155, 22.723], [-7.895, 14.111, 22.74], [-1.834, 3.649, 22.74], [0.917, 3.103, 22.742], [-0.725, 8.05, 22.727], [-3.489, 8.6, 22.726], [-4.309, 11.089, 23.461], [-5.413, 6.678, 23.457], [-7.058, 11.648, 23.471], [-1.01, 1.172, 23.482], [-9.817, 12.188, 23.475], [0.097, 5.581, 23.47], [-2.656, 6.128, 23.465]]}}, {"contact_face": "(111)", "contact_strains_percent": [5.8, 0.4], "area_angstrom2": 89.1, "formula": "Ga48Ir43Mo42P55", "electron_barrier_eV": 1.22, "hole_barrier_eV": 1.02, "interface_energy_J_per_m2": 1.13, "k_mesh": [4, 4, 1], "largest_force_eV_per_angstrom": 0.092, "relaxation_settled": true, "thickest_mixed_layer_angstrom": 1.5, "contact_atoms": 85, "contact_atoms_over_3.6_angstrom_from_the_semiconductors": 54, "structure_from_the_learned_potential": {"lattice_angstrom": [[3.854, 7.707, 0.0], [-7.707, 7.707, 0.0], [2.426, -3.829, 37.594]], "species": ["Mo", "Ir", "Mo", "Ir", "Mo", "Ir", "Mo", "Ir", "Ir", "Ir", "Mo", "Mo", "Ir", "Mo", "Ir", "Mo", "Ir", "Mo", "Ir", "Mo", "Mo", "Ir", "Ir", "Mo", "P", "P", "P", "P", "P", "P", "P", "Ga", "Ir", "Ga", "Ga", "Ga", "Ga", "Ga", "P", "P", "P", "P", "P", "P", "Ga", "Ga", "Ga", "Ga", "Ga", "Ga", "P", "P", "P", "P", "P", "P", "Ga", "Ga", "Ga", "Ga", "Ga", "Ga", "P", "P", "P", "P", "P", "P", "Ga", "Ga", "Ga", "Ga", "Ga", "Ga", "P", "P", "P", "P", "P", "P", "Ga", "Ga", "Ga", "Ga", "Ga", "Ga", "P", "P", "P", "P", "P", "P", "Ga", "Ga", "Ga", "Ga", "Ga", "Ga", "P", "P", "P", "P", "P", "P", "Ga", "Ga", "Ga", "Ga", "Ga", "Ga", "P", "P", "P", "P", "P", "P", "Ga", "Ga", "Ga", "Ga", "Ga", "Ga", "P", "P", "P", "P", "P", "P", "Ir", "Ir", "Mo", "Mo", "Mo", "Ir", "Ir", "Mo", "Mo", "Ir", "Ir", "Mo", "Mo", "Mo", "Ir", "Ir", "Ir", "Mo", "Ir", "Ir", "Ir", "Mo", "Mo", "Mo", "Mo", "Mo", "Mo", "Ir", "Ir", "Ir", "Ir", "Ir", "Ir", "Mo", "Mo", "Mo", "Mo", "Mo", "Mo", "Ir", "Ir", "Ir", "Ir", "Ir", "Ir", "Mo", "Mo", "Mo", "Mo", "Mo", "Mo", "Ir", "Ir", "Ir", "Ir", "Ir", "Ir", "Mo", "Mo", "Mo"], "cartesian_positions_angstrom": [[-4.758, 9.745, -14.218], [0.389, 0.729, -14.212], [-3.47, 4.651, -14.169], [-0.841, 5.884, -14.159], [1.688, 7.217, -14.136], [-2.168, 11.032, -14.087], [-0.965, 3.077, -13.912], [-4.801, 7.016, -13.846], [1.639, 4.5, -13.826], [0.324, 9.614, -13.783], [-3.533, 13.441, -13.817], [-2.178, 8.338, -13.769], [1.067, 2.396, -12.202], [-2.722, 6.299, -12.208], [-0.143, 7.5, -12.02], [2.466, 8.856, -12.109], [-1.481, 12.699, -12.016], [-4.005, 11.38, -12.002], [-4.125, 8.651, -11.85], [-6.648, 7.455, -11.858], [-0.458, 4.755, -11.848], [-2.772, 3.577, -11.805], [2.367, 6.133, -11.723], [-1.651, 9.941, -11.642], [1.57, 4.135, -10.78], [-3.388, 13.255, -10.566], [0.462, 9.283, -10.609], [-4.346, 6.694, -10.481], [0.305, 1.384, -10.221], [-3.745, 9.981, -10.071], [-0.425, 6.296, -10.056], [-0.473, 11.74, -9.885], [-2.45, 5.676, -9.276], [1.732, 5.941, -9.001], [-1.75, 1.857, -8.875], [-1.848, 9.554, -8.785], [-5.704, 9.715, -8.649], [-2.037, 13.628, -8.629], [-1.924, 3.955, -7.714], [-2.017, 7.459, -7.695], [-1.869, 11.532, -7.428], [1.914, 4.011, -7.473], [1.956, 7.714, -7.464], [-5.784, 7.788, -7.304], [-0.041, 0.006, -6.054], [-0.05, 3.886, -6.173], [-0.071, 7.67, -6.199], [-3.746, 3.85, -6.141], [-3.782, 7.695, -6.109], [-3.879, 11.572, -6.106], [0.0, 1.927, -4.769], [0.0, 5.781, -4.769], [0.0, 9.634, -4.769], [-3.854, 5.781, -4.769], [-3.854, 9.634, -4.769], [-3.854, 13.488, -4.769], [-5.781, 5.781, -3.406], [-5.781, 9.634, -3.406], [1.927, 5.781, -3.406], [-1.927, 1.927, -3.406], [-1.927, 5.781, -3.406], [-1.927, 9.634, -3.406], [-5.781, 7.708, -2.044], [1.927, 3.854, -2.044], [1.927, 7.708, -2.044], [-1.927, 3.854, -2.044], [-1.927, 7.708, -2.044], [-1.927, 11.561, -2.044], [-3.854, 3.854, -0.681], [-3.854, 7.708, -0.681], [-3.854, 11.561, -0.681], [0.0, 0.0, -0.681], [0.0, 3.854, -0.681], [0.0, 7.708, -0.681], [-3.854, 5.781, 0.681], [-3.854, 9.634, 0.681], [-3.854, 13.488, 0.681], [0.0, 1.927, 0.681], [0.0, 5.781, 0.681], [0.0, 9.634, 0.681], [1.927, 9.634, 2.044], [-1.927, 5.781, 2.044], [-1.927, 9.634, 2.044], [-5.781, 5.781, 2.044], [-5.781, 9.634, 2.044], [1.927, 5.781, 2.044], [-1.927, 3.854, 3.406], [-1.927, 7.708, 3.406], [-1.927, 11.561, 3.406], [-5.781, 7.708, 3.406], [1.927, 3.854, 3.406], [1.927, 7.708, 3.406], [0.0, 0.0, 4.769], [0.0, 3.854, 4.769], [0.0, 7.708, 4.769], [-3.854, 3.854, 4.769], [-3.854, 7.708, 4.769], [-3.854, 11.561, 4.769], [-0.011, 1.938, 6.145], [0.03, 5.771, 6.141], [-0.009, 9.636, 6.12], [-3.853, 5.784, 6.157], [-3.844, 9.632, 6.131], [-3.88, 13.479, 6.122], [-1.975, 13.469, 7.471], [-5.767, 9.638, 7.475], [-1.886, 5.787, 7.487], [1.894, 9.654, 7.491], [-1.917, 9.648, 7.494], [1.943, 5.765, 7.539], [-5.896, 7.699, 8.81], [-1.879, 7.722, 8.85], [-1.928, 3.872, 8.869], [1.878, 7.731, 8.865], [-1.917, 11.568, 8.876], [-5.655, 11.515, 8.908], [-3.901, 7.54, 9.989], [0.072, 3.751, 10.13], [3.761, 7.782, 10.249], [-3.868, 3.986, 10.252], [0.013, 7.746, 10.32], [-3.745, 11.494, 10.382], [-0.273, 5.647, 11.429], [-3.579, 13.582, 11.596], [-4.078, 9.255, 11.567], [0.315, 9.811, 11.639], [-3.891, 6.002, 11.843], [-0.033, 2.05, 11.857], [-0.594, 11.651, 13.046], [-5.8, 9.172, 13.086], [3.242, 7.772, 13.175], [-1.876, 5.373, 13.16], [-3.128, 10.657, 13.217], [0.734, 6.606, 13.227], [-1.935, 2.609, 13.286], [-5.861, 6.363, 13.359], [0.593, 3.935, 13.436], [-3.338, 7.845, 13.39], [-4.617, 12.833, 13.513], [-0.664, 8.964, 13.629], [0.064, 1.836, 15.136], [-1.285, 6.917, 15.139], [-5.132, 10.799, 15.151], [1.409, 8.282, 15.152], [-3.804, 5.676, 15.126], [-2.447, 12.183, 15.203], [-1.256, 4.211, 15.439], [-2.582, 9.433, 15.465], [-3.829, 14.521, 15.508], [0.033, 10.639, 15.495], [-5.14, 8.07, 15.495], [1.278, 5.525, 15.538], [0.741, 3.477, 17.246], [-0.548, 8.659, 17.237], [-5.665, 6.07, 17.239], [-1.835, 2.206, 17.252], [-3.124, 7.333, 17.222], [-4.402, 12.466, 17.239], [-6.997, 8.484, 17.558], [-0.593, 5.907, 17.563], [-1.859, 11.052, 17.565], [1.994, 7.193, 17.597], [-3.141, 4.635, 17.59], [-4.446, 9.741, 17.574], [1.426, 5.174, 19.296], [0.136, 10.299, 19.27], [-4.991, 7.752, 19.296], [-1.136, 3.856, 19.315], [-2.423, 8.987, 19.294], [-3.714, 14.134, 19.302], [-6.301, 10.161, 19.633], [0.123, 7.585, 19.622], [-5.015, 5.021, 19.629], [2.685, 8.843, 19.657], [-2.444, 6.269, 19.626], [-3.746, 11.405, 19.626], [2.113, 6.818, 21.364], [-3.006, 4.263, 21.34], [-4.282, 9.395, 21.35], [-0.43, 5.536, 21.389], [-1.74, 10.655, 21.361], [-6.87, 8.104, 21.364], [-5.598, 11.832, 21.691], [0.802, 9.243, 21.691], [-4.322, 6.694, 21.684], [-0.462, 2.801, 21.698], [-1.75, 7.947, 21.707], [-3.074, 13.081, 21.688]]}, "structure_relaxed_in_r2scan": {"lattice_angstrom": [[3.854, 7.707, 0.0], [-7.707, 7.707, 0.0], [2.496, -3.772, 37.529]], "species": ["Mo", "Ir", "Mo", "Ir", "Mo", "Ir", "Mo", "Ir", "Ir", "Ir", "Mo", "Mo", "Ir", "Mo", "Ir", "Mo", "Ir", "Mo", "Ir", "Mo", "Mo", "Ir", "Ir", "Mo", "P", "P", "P", "P", "P", "P", "P", "Ga", "Ir", "Ga", "Ga", "Ga", "Ga", "Ga", "P", "P", "P", "P", "P", "P", "Ga", "Ga", "Ga", "Ga", "Ga", "Ga", "P", "P", "P", "P", "P", "P", "Ga", "Ga", "Ga", "Ga", "Ga", "Ga", "P", "P", "P", "P", "P", "P", "Ga", "Ga", "Ga", "Ga", "Ga", "Ga", "P", "P", "P", "P", "P", "P", "Ga", "Ga", "Ga", "Ga", "Ga", "Ga", "P", "P", "P", "P", "P", "P", "Ga", "Ga", "Ga", "Ga", "Ga", "Ga", "P", "P", "P", "P", "P", "P", "Ga", "Ga", "Ga", "Ga", "Ga", "Ga", "P", "P", "P", "P", "P", "P", "Ga", "Ga", "Ga", "Ga", "Ga", "Ga", "P", "P", "P", "P", "P", "P", "Ir", "Ir", "Mo", "Mo", "Mo", "Ir", "Ir", "Mo", "Mo", "Ir", "Ir", "Mo", "Mo", "Mo", "Ir", "Ir", "Ir", "Mo", "Ir", "Ir", "Ir", "Mo", "Mo", "Mo", "Mo", "Mo", "Mo", "Ir", "Ir", "Ir", "Ir", "Ir", "Ir", "Mo", "Mo", "Mo", "Mo", "Mo", "Mo", "Ir", "Ir", "Ir", "Ir", "Ir", "Ir", "Mo", "Mo", "Mo", "Mo", "Mo", "Mo", "Ir", "Ir", "Ir", "Ir", "Ir", "Ir", "Mo", "Mo", "Mo"], "cartesian_positions_angstrom": [[-4.802, 9.731, -14.203], [0.325, 0.653, -14.186], [-3.516, 4.629, -14.16], [-0.894, 5.842, -14.141], [1.616, 7.194, -14.138], [-2.227, 10.98, -14.073], [-1.007, 3.043, -13.916], [-4.846, 6.958, -13.857], [1.622, 4.441, -13.822], [0.289, 9.561, -13.771], [-3.572, 13.396, -13.813], [-2.235, 8.277, -13.766], [0.994, 2.384, -12.218], [-2.79, 6.253, -12.183], [-0.176, 7.48, -12.007], [2.379, 8.812, -12.118], [-1.516, 12.681, -12.007], [-4.064, 11.327, -12.037], [-4.188, 8.61, -11.863], [-6.676, 7.425, -11.85], [-0.491, 4.698, -11.855], [-2.822, 3.534, -11.818], [2.312, 6.073, -11.741], [-1.688, 9.899, -11.709], [1.512, 4.077, -10.723], [-3.434, 13.22, -10.572], [0.381, 9.268, -10.528], [-4.397, 6.685, -10.459], [0.277, 1.354, -10.216], [-3.745, 9.964, -10.086], [-0.438, 6.224, -10.067], [-0.421, 11.806, -9.907], [-2.442, 5.689, -9.194], [1.717, 5.955, -8.996], [-1.746, 1.89, -8.881], [-1.805, 9.531, -8.832], [-5.724, 9.733, -8.673], [-2.08, 13.646, -8.654], [-1.928, 3.953, -7.677], [-1.998, 7.487, -7.668], [-1.868, 11.537, -7.467], [1.919, 4.021, -7.467], [1.963, 7.73, -7.47], [-5.783, 7.803, -7.311], [-0.034, 0.008, -6.058], [-0.052, 3.883, -6.17], [-0.064, 7.675, -6.199], [-3.759, 3.847, -6.146], [-3.78, 7.697, -6.117], [-3.875, 11.568, -6.114], [0.0, 1.927, -4.769], [0.0, 5.781, -4.769], [0.0, 9.634, -4.769], [-3.854, 5.781, -4.769], [-3.854, 9.634, -4.769], [-3.854, 13.488, -4.769], [-5.781, 5.781, -3.406], [-5.781, 9.634, -3.406], [1.927, 5.781, -3.406], [-1.927, 1.927, -3.406], [-1.927, 5.781, -3.406], [-1.927, 9.634, -3.406], [-5.781, 7.708, -2.044], [1.927, 3.854, -2.044], [1.927, 7.708, -2.044], [-1.927, 3.854, -2.044], [-1.927, 7.708, -2.044], [-1.927, 11.561, -2.044], [-3.854, 3.854, -0.681], [-3.854, 7.708, -0.681], [-3.854, 11.561, -0.681], [0.0, 0.0, -0.681], [0.0, 3.854, -0.681], [0.0, 7.708, -0.681], [-3.854, 5.781, 0.681], [-3.854, 9.634, 0.681], [-3.854, 13.488, 0.681], [0.0, 1.927, 0.681], [0.0, 5.781, 0.681], [0.0, 9.634, 0.681], [1.927, 9.634, 2.044], [-1.927, 5.781, 2.044], [-1.927, 9.634, 2.044], [-5.781, 5.781, 2.044], [-5.781, 9.634, 2.044], [1.927, 5.781, 2.044], [-1.927, 3.854, 3.406], [-1.927, 7.708, 3.406], [-1.927, 11.561, 3.406], [-5.781, 7.708, 3.406], [1.927, 3.854, 3.406], [1.927, 7.708, 3.406], [0.0, 0.0, 4.769], [0.0, 3.854, 4.769], [0.0, 7.708, 4.769], [-3.854, 3.854, 4.769], [-3.854, 7.708, 4.769], [-3.854, 11.561, 4.769], [-0.006, 1.932, 6.144], [0.049, 5.78, 6.129], [-0.024, 9.632, 6.118], [-3.839, 5.791, 6.16], [-3.826, 9.626, 6.136], [-3.896, 13.484, 6.124], [-1.981, 13.471, 7.454], [-5.752, 9.636, 7.474], [-1.85, 5.825, 7.486], [1.881, 9.618, 7.475], [-1.91, 9.616, 7.538], [1.933, 5.774, 7.578], [-5.91, 7.693, 8.801], [-1.816, 7.704, 8.935], [-1.873, 3.865, 8.784], [1.814, 7.746, 8.921], [-1.933, 11.582, 8.868], [-5.626, 11.504, 8.92], [-3.898, 7.505, 9.94], [0.088, 3.644, 10.086], [3.735, 7.82, 10.23], [-3.813, 4.038, 10.097], [0.051, 7.74, 10.592], [-3.731, 11.509, 10.446], [-0.328, 5.498, 11.396], [-3.576, 13.635, 11.588], [-4.105, 9.164, 11.537], [0.307, 10.027, 11.618], [-3.92, 5.959, 11.807], [-0.047, 2.048, 11.886], [-0.657, 11.669, 13.086], [-5.799, 9.189, 13.067], [3.16, 7.764, 13.111], [-1.909, 5.348, 13.151], [-3.184, 10.591, 13.17], [0.703, 6.618, 13.127], [-1.963, 2.598, 13.296], [-5.859, 6.38, 13.361], [0.545, 3.987, 13.374], [-3.348, 7.809, 13.355], [-4.583, 12.816, 13.484], [-0.665, 8.938, 13.511], [0.054, 1.857, 15.118], [-1.263, 6.929, 15.1], [-5.17, 10.797, 15.124], [1.343, 8.275, 15.126], [-3.822, 5.675, 15.117], [-2.498, 12.164, 15.156], [-1.269, 4.231, 15.421], [-2.582, 9.424, 15.408], [-3.852, 14.559, 15.438], [-0.007, 10.619, 15.459], [-5.155, 8.068, 15.465], [1.247, 5.53, 15.461], [0.733, 3.49, 17.206], [-0.575, 8.652, 17.191], [-5.703, 6.09, 17.184], [-1.848, 2.197, 17.202], [-3.141, 7.331, 17.181], [-4.426, 12.477, 17.183], [-7.019, 8.518, 17.504], [-0.588, 5.92, 17.516], [-1.864, 11.056, 17.517], [2.002, 7.193, 17.553], [-3.136, 4.632, 17.55], [-4.432, 9.765, 17.528], [1.44, 5.189, 19.245], [0.149, 10.311, 19.226], [-4.98, 7.751, 19.229], [-1.145, 3.861, 19.272], [-2.46, 8.999, 19.249], [-3.722, 14.146, 19.251], [-6.277, 10.171, 19.575], [0.13, 7.592, 19.566], [-5.002, 5.028, 19.568], [2.678, 8.86, 19.612], [-2.446, 6.283, 19.6], [-3.755, 11.432, 19.581], [2.107, 6.825, 21.299], [-3.018, 4.26, 21.268], [-4.294, 9.39, 21.301], [-0.437, 5.538, 21.341], [-1.732, 10.657, 21.309], [-6.867, 8.11, 21.312], [-5.597, 11.855, 21.641], [0.813, 9.249, 21.633], [-4.308, 6.696, 21.632], [-0.453, 2.808, 21.633], [-1.742, 7.959, 21.632], [-3.055, 13.088, 21.643]]}}], "notes_on_the_results": {"notes": ["in cells 1, 2, 3 and 4 the two interfaces together are rich in the semiconductor's anions, as the search could choose among a face's endings and add atoms; a real contact with fewer to draw on could have another barrier", "in 1 of its 4 cells the two crystals have mixed, so the interface isn't abrupt: the barrier there is that of the mixed layer found, and not of the contact's own crystal and face, and the interface energy includes the heat of that reaction, as far as this thin cell and short search let it go", "the search could add or remove atoms at the chemical potentials given, as if from a reservoir, and the interface energy includes what that gained; had the two crystals been their only source, with pure elements left over, the same cells would give 1.59 J/m², or less if those elements reacted in turn"]}, "run_times": ["structure search with the learned potential PET-MAD, 8 runs (155 to 203 atoms): 676 to 1,105 s each on 16 vCPUs (AMD EPYC).", "r²SCAN relaxation in our DFT code, 3 runs (157 to 188 atoms): 243 to 1,647 s each on 16 vCPUs (AMD EPYC, Intel Xeon).", "r²SCAN single point in our DFT code (157 atoms): 891 s on 16 vCPUs (AMD EPYC).", "r²SCAN single point in our DFT code (157 atoms): 197 s on 16 vCPUs (AMD EPYC).", "r²SCAN relaxation in our DFT code (203 atoms): 571 s on 60 vCPUs (Intel Xeon).", "r²SCAN single point in our DFT code, 2 runs (188 to 203 atoms): 212 to 223 s each on 60 vCPUs (AMD EPYC, Intel Xeon)."]}